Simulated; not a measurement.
{"formula": "CsKLi4Sb2", "space_group": "Pmm2", "property": "Bader charges", "method": {"name": "r²SCAN+rVV10, with Bader's analysis of the density", "program": "our DFT code", "known_error": "In our tests on over 100 crystals, our DFT code's and VASP's mean charges of an element differed by 0.01 e in the median, and by about 0.3 e at most, in perchlorates, where our DFT code's match a calculation with all the electrons."}, "notes": ["A Bader charge is not an oxidation state: in a salt it's usually smaller, and in an alloy it also counts how the atoms share the space.", "Our own script averages the atoms' charges, and gives any maximum of the density on a bond between two like atoms of a non-metal or metalloid to those atoms.", "The values leave out spin–orbit coupling.", "The remaining notes are on the crystal's structure and ground state.", "Without spin–orbit coupling, a narrow gap in r²SCAN+rVV10 of a compound of Sb, Te, Hg or Tl can be too wide as well as too narrow."], "structure": {"cell": {"a": 4.776, "b": 7.326, "c": 6.76}, "sites": [["Cs", "1a", 0, 0, 0], ["K", "1d", 0.5, 0.5, 0.2079], ["Li", "2g", 0, 0.1922, 0.5151], ["Li", "2h", 0.5, 0.3107, 0.6944], ["Sb", "1b", 0, 0.5, 0.7628], ["Sb", "1c", 0.5, 0, 0.4565]], "relaxed_in": "r²SCAN+rVV10", "starting_structure": "a calculated one from the Open Quantum Materials Database"}, "values": {"mean_charges_e": {"Cs": 0.65, "K": 0.77, "Li": 0.85, "Sb": -2.42}, "mean_basin_volumes_Å3": {"Cs": 43.6, "K": 27.8, "Li": 4.4, "Sb": 73.7}}, "ground_state": {"method": "r²SCAN+rVV10", "program": "our DFT code", "energy_above_hull_meV_per_atom": 12, "magnetic_order": "none"}, "run_times": {"this_property": ["Our DFT code, r²SCAN+rVV10 single point with Bader charges (8 atoms, 160 k-points): 29 s on 4 vCPUs (Intel Xeon)."]}}